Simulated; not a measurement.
{"formula": "NaBiCu2F8", "space_group": "I422", "property": "effective masses", "method": {"name": "r²SCAN without spin–orbit coupling or phonons, as the bare bands' conductivity masses, averaged over each edge's carriers at 300 K", "program": "The DFT code and BoltzTraP2 26.3.1"}, "notes": ["A carrier's mass is the harmonic mean over directions.", "The distance to the next band is the least at one k-point, among the states within 0.1 eV of the edge.", "Spin–orbit coupling on its heavy atoms can change the masses markedly.", "The moments are held in their order, which a real crystal may have lost at 300 K. Another order, even of nearly the same energy, can halve or double a heavy mass.", "Values are capped at 50 mₑ. A heavier mass is only rough, and the interpolation's noise can make it far too light.", "The remaining notes are on the crystal's structure and ground state.", "r²SCAN can choose the wrong magnetic order, or give one to a crystal that really has none."], "caution": "Some of these results are doubtful; see the notes after them.", "values": {"electron_mass_mₑ": 26, "electron_masses_by_direction_mₑ": {"in the ab plane": 20, "along c": "over 50"}, "electron_density_of_states_mass_mₑ": 19, "effective_density_of_conduction_states_at_300_K_per_cm3": 2.1e+21, "distance_to_the_next_conduction_band_of_its_spin_eV": 0.0, "hole_mass_mₑ": 42, "hole_masses_by_direction_mₑ": {"in the ab plane": 29, "along c": "over 50"}, "hole_density_of_states_mass_mₑ": 18, "effective_density_of_valence_states_at_300_K_per_cm3": 2e+21, "distance_to_the_next_valence_band_of_its_spin_eV": 0.0}, "structure": {"cell": {"a": 5.432, "c": 10.415}, "sites": [["Na", "2a", 0, 0, 0], ["Bi", "2b", 0, 0, 0.5], ["Cu", "4d", 0, 0.5, 0.25], ["F", "16k", 0.1737, 0.3185, 0.6239]], "relaxed_in": "r²SCAN", "starting_structure": "a calculated one, made by putting other elements into a structure from the Materials Project or the Crystallography Open Database and relaxing it with the learned potential PET-OMat"}, "ground_state": {"method": "r²SCAN", "program": "dft", "energy_above_hull_meV_per_atom": 0, "magnetic_order": "antiferromagnetic"}, "notes_on_the_results": {"notes": ["Electrons: 19.7 mₑ in the ab plane and 74 along c, with a harmonic mean of 26.1. Their density-of-states mass, with all bands and valleys, is 18.9 mₑ. Two bands of one spin meet at the edge, to within 5 meV.", "Holes: 28.7 mₑ in the ab plane and 410 along c, with a harmonic mean of 41.6. Their density-of-states mass, with all bands and valleys, is 18.4 mₑ. At the edge's own wavevector, the next band of its spin lies 0.08 eV lower. Among the states within 0.1 eV of the edge, that vertical distance falls to zero.", "HSE06 puts a band edge in another valley, so the masses may differ from these.", "The gap of these bands, 2.29 eV, is well under HSE06's, 4.86, but HSE06 can overstate the gaps of such compounds, so either may be the nearer.", "The magnetic cell is twice as large as the crystal's primitive cell. That folds the bands, so the next band can be the same one, brought from another wavevector.", "The remaining notes are on the crystal's structure and ground state.", "Without a U, the gap in r²SCAN of a compound with moments on an open d shell can be several times too narrow."], "on_the_method": {"known_error": "We have no test on magnets or on bands as narrow as its electrons' and holes', whose masses depend strongly on the functional, and whose real carriers often hop as small polarons."}}, "run_times": {"this_property": ["r²SCAN single point with band energies, 4 runs (24 atoms, 128 k-points, spin-polarised): from 20 s (bands at 30 k-points) to 4.8 min (bands at 320 k-points) on 16 vCPUs, summing to 8.0 min.", "BoltzTraP2, band interpolation and Boltzmann transport (24 atoms, 16 bands, 133 irreducible k-points): 6 s on 4 vCPUs (Intel Xeon).", "Together these used 2.1 vCPU-hours."]}}